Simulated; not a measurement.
{"formula": "ZrCu2Zn", "space_group": "Fm-3m", "property": "dilute substitutional solute", "of": {"solute": "Si"}, "method": {"name": "r²SCAN supercell, relaxed in a fixed cell and corrected for its strain", "program": "dft", "known_error": "In pure non-magnetic metals, plain r²SCAN missed 22 measured heats of solution by 0.13 eV on average and up to 0.5, 32 changes of volume by 0.6 Å³ and up to 3.8, with transition metals' the worst, and 18 bindings with a vacancy by 0.07 eV and up to 0.2, and all three heats at saturation were 0.3 to 0.7 eV too high; no compound was checked."}, "notes": ["One atom of Si took the place of one of Zn or Cu or Zr in a supercell of 64 atoms that repeats every 10.7 Å, and the atoms were relaxed in the fixed cell. Each of three unlike sites was calculated."], "caution": "Some of these results are doubtful; see the notes after them.", "structure": {"cell": {"a": 6.16}, "sites": [["Zr", "4a", 0, 0, 0], ["Cu", "8c", 0.25, 0.25, 0.25], ["Zn", "4b", 0.5, 0.5, 0.5]], "relaxed_in": "r²SCAN", "starting_structure": "a measured one from the Crystallography Open Database"}, "values": {"replaces": "Zn", "heat_of_solution_from_its_element_eV": -0.79, "chemical_potential_of_the_replaced_atom_for_that_heat_from_its_element_eV": -0.35, "heat_of_solution_at_saturation_eV": 0.77, "change_of_volume_Å3_per_solute_atom": -2.2}, "ground_state": {"method": "r²SCAN", "program": "dft", "energy_above_hull_meV_per_atom": 0, "magnetic_order": "none"}, "notes_on_the_results": {"notes": ["Its heat of solution on Zn is −0.79 eV, counted from Si (space group Fd-3m), so dissolving it gives off heat. That is for the growth of the host that favours the solute most, with a chemical potential, counted from the element at 0 K, of −0.35 eV for Zn, in equilibrium with solid Zr₁₄Cu₅₁ from the Materials Project and solid Zr₃Cu₂Zn₄ from our own calculations. The heat would be −0.35 eV on Cu and 0.49 eV on Zr, in the growth that favours each. So those differences needn't be site preferences. The Si prefers the site of Zn to that of Cu by 0.43 eV where the host is grown poorest in Zn or Cu, and the site of Zn to that of Cu by 0.39 eV where it is poorest in Zr. At saturation the heat on Zn is 0.77 eV, with chemical potentials, counted from the elements at 0 K, of −1.44 eV for Si and −0.24 eV for Zn, in equilibrium with solid Zr₁₄Cu₅₁ from the Materials Project, solid Zr₆Cu₇Zn₁₆ from the Materials Project and solid Zr₃Cu₄Si₂ from the Materials Project. The higher the heat at saturation, the less dissolves.", "With the Si on Zn, relaxing moves the nearest atoms: 8 Cu by 0.02 Å inwards; 6 Zr by under 0.01 Å. The Si stays on the site, and as nearest neighbours has 8 Cu at 2.64 Å and 6 Zr at 3.08 Å. By the cell's stress and the host's bulk modulus, each atom of Si would shrink the crystal by 2.2 Å³, or 15% of a mean atom's volume. This state has no moments, and no run started with one on the solute.", "On Cu the Si would change the volume by +2.4 Å³, and has 4 Zr at 2.69 Å, 4 Zn at 2.72 Å and 6 Cu at 3.10 Å. On Zr it would change the volume by −5.7 Å³, ends 1.16 Å off the site, and has 7 Cu at 2.21 to 2.43 Å.", "No site between the atoms was calculated. Each cell was relaxed again after the Si had been pushed 0.3 Å off its place, so that no symmetry could hold it. That lowered the cell's energy by 0.55 eV for the lone Si on Zr, and the results above are for that form. A lower form may still have been missed. Zero-point motion and the entropy of vibrations are left out."]}, "run_times": {"this_property": ["Choice of a supercell: 3 s on 16 vCPUs (AMD EPYC).", "r²SCAN single point, 3 runs (4 atoms, 3,456 k-points): 8 to 9 s each on 4 vCPUs (AMD EPYC), summing to 25 s.", "r²SCAN single point, 8 runs (64 atoms): from 29 s (3×3×3 k-mesh, spin-polarised) to 8.0 min (6×6×6 k-mesh) on 16 vCPUs (AMD EPYC), summing to 16 min.", "r²SCAN relaxation in a fixed cell, 10 runs (64 atoms, 3×3×3 k-mesh): from 14 s (2 steps) to 3.7 min (9 steps) on 16 vCPUs (AMD EPYC), summing to 12 min.", "Together these used 7.6 vCPU-hours.", "Its runs, timed or not, include those on the perfect crystal, but not any shared ones behind its elements' energies and its competing phases."]}}